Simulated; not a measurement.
{"formula": "Ba2ZnFeO6", "space_group": "Fm-3m", "property": "plasma frequency and Fermi velocity", "method": {"name": "r²SCAN+U (U = 2.5 eV on Fe)", "program": "The DFT code and BoltzTraP2 26.3.1", "known_error": "In our tests on 28 metals, its plasma frequencies missed the measured ones by 13% in the median and were mostly too high, most of all in the magnets Fe and FeSn, at 1.7 and 2.6 times the measured."}, "notes": ["BoltzTraP2 interpolated the bands from 145 irreducible k-points. The sums over the Fermi surface are at 300 K, without spin–orbit coupling. The plasma frequency is Drude's, unscreened. All electrons are taken to have one mean free path λ, which isn't calculated. Correlations that make electrons heavier are left out.", "These figures depend on the U, and this method can leave a real Mott insulator metallic.", "These are the figures of the magnetic order that is given, and can change much with that order.", "The remaining notes are on the crystal's structure and ground state.", "r²SCAN+U can choose the wrong magnetic order, or give one to a crystal that really has none."], "caution": "The crystal's structure or ground state is in some doubt; see the notes after the results.", "structure": {"cell": {"a": 7.969}, "sites": [["Ba", "8c", 0.25, 0.25, 0.25], ["Zn", "4a", 0, 0, 0], ["Fe", "4b", 0.5, 0.5, 0.5], ["O", "24e", 0.2637, 0, 0]], "relaxed_in": "r²SCAN+U (U = 2.5 eV on Fe)", "starting_structure": "a calculated one from the Alexandria database"}, "values": {"plasma_frequency_eV": 1.8, "rms_fermi_velocity_1e5_m_per_s": 1.6, "resistivity_times_mean_free_path_1e-16_ohm_m2": 26.2, "spin_polarisation_of_current_percent": -94}, "ground_state": {"method": "r²SCAN+U", "program": "dft", "energy_above_hull_meV_per_atom": 114, "magnetic_order": "ferromagnetic"}, "notes_on_the_results": {"notes": ["The mean plasma frequency is 0.31 eV for the majority spin and 1.77 eV for the minority spin, which add in squares. In these sums the two spins have 0.01 and 0.61 states per eV and atom, with root-mean-square velocities of 2.67 and 1.58 × 10⁵ m/s. With one relaxation time, the current's spin polarisation is 94%, in favour of the minority spin.", "The remaining notes are on the crystal's structure and ground state.", "The Fe ions lie on a symmetry axis and, by a rough count from the net moment, may have their d level partly filled. Uniform strains that split it led to no clearly lower state, but no run started from a Jahn–Teller distortion that alternates from ion to ion. So r²SCAN+U could have missed a gap that needs such a distortion, or an order of the orbitals or charges.", "The crystal comes out as a metal with its U, which suits insulators: a U favours moments, and an order of charges or orbitals that would open a gap can be missed."]}, "run_times": {"this_property": ["r²SCAN+U single point with band energies (10 atoms, 9×9×9 k-mesh, bands at 29 k-points, spin-polarised): 30 s on 4 vCPUs (Intel Xeon).", "r²SCAN+U single point with band energies, 4 runs (10 atoms, 9×9×9 k-mesh, spin-polarised): from 11 s (bands at 72 k-points) to 26 s (bands at 145 k-points) on 16 vCPUs, summing to 76 s.", "BoltzTraP2, band interpolation and Boltzmann transport, 3 runs (10 atoms, 13 bands): from 5 s (29 irreducible k-points) to 5 s (145 irreducible k-points) on 4 vCPUs (AMD EPYC), summing to 15 s.", "Together these used 23 vCPU-minutes."]}}